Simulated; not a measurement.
{"formula": "Sc3MnCo8", "space_group": "R3m", "property": "relaxed structure and formation energy", "method": {"name": "r²SCAN", "program": "dft", "known_error": "On magnetic metals in our tests, it missed measured formation enthalpies by 0.08 eV per atom and volumes by 2% on average. Its competing phases and elements may have used any of our builds. Put on one zero, their energies agreed within 0.13 meV per atom in nine of ten, but about one magnetic run in fifty ended in another state."}, "notes": ["A learned potential took the relaxation's first steps, and DFT finished it. No distortion of lower symmetry was looked for, except any that an order of spins or orbitals brings, so the crystal may be unstable against one.", "The hull is built from a list of measured and predicted phases of these elements, in the same method. Most of those were relaxed by a learned potential and then loosely by DFT, which in a few left the potential's cell as it was.", "In our tests the cohesive energies of 22 transition metals missed by 0.4 eV per atom on average, and a compound carries its elements' errors in proportion.", "The states at the Fermi level are averaged over about 0.1 eV.", "A label such as Sc1 counts that element's sites, in the structure's order.", "The formation energy is relative to hcp Sc (ferromagnetic in r²SCAN, unlike the real metal; the moments lower that metal by about 40 meV per Sc atom), antiferromagnetic δ-Mn (lower in r²SCAN than its usual form) and ferromagnetic fcc Co (lower in r²SCAN than its usual form).", "Our list of phases has no other structure of this formula, so none was compared.", "r²SCAN puts the magnetic metals Cr, Fe and Co too low in energy beside many of their compounds, so one that has been made can seem unstable, most of all where that element is among its competing phases. In our tests, the formation energies of CoSb, Co₂P, Zr₂Co, HfCo₂, FeGe, FeSi and Cr₃Si lay about 0.1 to 0.2 eV per atom above measured ones, but those of Pt's alloys with Cr or Fe (CrPt₃, FePt, FePt₃ and Fe₃Pt) lay about as far below.", "r²SCAN can give a metal moments that are too large, or that the real one lacks, and can choose the wrong order."], "structure": {"cell": {"a": 4.836, "c": 23.727}, "sites": [["Sc", "3a", 0, 0, 0], ["Sc", "3a", 0, 0, 0.1282], ["Sc", "3a", 0, 0, 0.5071], ["Mn", "3a", 0, 0, 0.6284], ["Co", "3a", 0, 0, 0.3146], ["Co", "3a", 0, 0, 0.8158], ["Co", "9b", 0.1657, 0.8343, 0.9001], ["Co", "9b", 0.1679, 0.8321, 0.3977]], "relaxed_in": "r²SCAN", "before_relaxation": {"source": "a calculated one from the Alexandria database", "space_group": "R3m", "cell": {"a": 4.84, "c": 23.703}, "sites": [["Sc", "3a", 0, 0, 0], ["Sc", "3a", 0, 0, 0.1278], ["Sc", "3a", 0, 0, 0.5077], ["Mn", "3a", 0, 0, 0.6297], ["Co", "3a", 0, 0, 0.3156], ["Co", "3a", 0, 0, 0.8157], ["Co", "9b", 0.1666, 0.8334, 0.9], ["Co", "9b", 0.1677, 0.8323, 0.3982]]}}, "values": {"formation_energy_eV_per_atom": -0.253, "energy_above_hull_meV_per_atom": 3, "cohesive_energy_eV_per_atom": 4.68, "band_gap_eV": 0.0, "states_at_fermi_level_per_eV_per_atom": 1.06, "unenhanced_sommerfeld_coefficient_mJ_per_K2_per_mol_of_atoms": 2.49, "density_g_per_cm3": 6.85, "volume_Å3_per_atom": 13.35, "magnetic_order": "ferromagnetic", "kind_of_order_is_decided_in_this_method": true, "net_moment_μB_per_formula_unit": 14.29, "dimensions_of_bonding": 3, "is_polar": true, "nearest_neighbours_Å": {"Co–Co": 2.38, "Sc–Co": 2.75, "Mn–Co": 2.8}, "neighbours": {"Sc1": "12 Co (3 at 2.75, 3 at 2.83 and 6 at 2.86 Å), 3 Mn at 2.94 Å and 1 Sc at 3.04 Å", "Sc2": "12 Co (3 at 2.84, 6 at 2.85 and 3 at 2.86 Å) and 4 Sc (3 at 2.99 and 1 at 3.04 Å)", "Sc3": "12 Co (6 at 2.80, 3 at 2.85 and 3 at 2.95 Å), 1 Mn at 2.88 Å and 3 Sc at 2.99 Å", "Mn": "12 Co (3 at 2.80 and 9 at 2.83 Å) and 4 Sc (1 at 2.88 and 3 at 2.94 Å)", "Co1": "6 Co (3 at 2.38 and 3 at 2.42 Å), 3 Sc at 2.83 Å and 3 Mn at 2.83 Å [icosahedron]", "Co2": "6 Co (3 at 2.43 and 3 at 2.44 Å) and 6 Sc (3 at 2.84 and 3 at 2.85 Å) [icosahedron]", "Co3": "6 Co (1 at 2.38, 2 at 2.40 and 3 at 2.43 Å), 4 Sc (1 at 2.75, 2 at 2.80 and 1 at 2.86 Å) and 2 Mn at 2.83 Å [icosahedron]", "Co4": "6 Co (2 at 2.40, 1 at 2.42 and 3 at 2.44 Å), 1 Mn at 2.80 Å and 5 Sc (2 at 2.85, 2 at 2.86 and 1 at 2.95 Å) [icosahedron]"}, "lowest_mixture_of_other_formulas": [{"formula": "ScCo2", "space_group": "Fd-3m", "share_of_atoms": 0.5, "formation_energy_eV_per_atom": -0.275, "structure_is_from": "the Materials Project"}, {"formula": "ScMnCo4", "space_group": "F-43m", "share_of_atoms": 0.5, "formation_energy_eV_per_atom": -0.236, "structure_is_by_analogy": true}], "energy_above_that_mixture_meV_per_atom": 3}, "notes_on_the_results": {"notes": ["The relaxed crystal is itself among the listed phases, one from Alexandria."]}, "run_times": {"relaxation_and_ground_state": ["The learned potential PET-OMat, first guess at the structure, which DFT may not use (12 atoms): 11 s on 4 vCPUs (AMD EPYC).", "r²SCAN single point, 2 runs (12 atoms, spin-polarised): 48 s (64 k-points) and 93 s (256 k-points, light settings) on 4 vCPUs (AMD EPYC).", "r²SCAN relaxation, 4 runs (spin-polarised, 7 steps): from 31 s (12 atoms, 256 k-points) to 44 s (24 atoms, 128 k-points) on 16 vCPUs (AMD EPYC), summing to 2.5 min.", "r²SCAN single point, 16 runs (12 atoms, 256 k-points, spin-polarised, light settings): 33 to 89 s each on 4 vCPUs (AMD EPYC), summing to 13 min.", "r²SCAN single point, 20 runs (spin-polarised): from 15 s to 1.9 min (both of those: 24 atoms, 128 k-points, light settings) on 16 vCPUs (AMD EPYC), summing to 10 min.", "r²SCAN single point with band energies (12 atoms, 500 k-points, bands at 154 k-points, spin-polarised): 47 s on 16 vCPUs (AMD EPYC).", "Together these used 4.5 vCPU-hours."]}}